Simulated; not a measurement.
{"formula": "NaMgBi", "space_group": "P4/nmm", "property": "relaxed structure and formation energy", "method": {"name": "r²SCAN+rVV10", "program": "dft", "known_error": "On compounds with a large volume per atom in our tests, it missed measured formation enthalpies by 0.06 eV per atom and volumes by 1.7% on average. Its competing phases and elements may have used any of our builds. Put on one zero, their energies agreed within 0.13 meV per atom in nine of ten, but about one magnetic run in fifty ended in another state."}, "notes": ["A learned potential took the relaxation's first steps, and DFT finished it. No distortion of lower symmetry was looked for, except any that an order of spins or orbitals brings, so the crystal may be unstable against one.", "The values with spin–orbit coupling rest on a further run, with no atom moved. All the others leave it out. In our tests on four compounds of Pb, formation energies lay 0.12 eV per atom below measured enthalpies on average without the coupling, and 0.03 below with it.", "The hull is built from a list of measured and predicted phases of these elements, in the same method. Most of those were relaxed by a learned potential and then loosely by DFT, which in a few left the potential's cell as it was.", "Without spin–orbit coupling, which lowers free atoms of Tl, Pb, Bi and Po, the cohesive energy is too high.", "The formation energy is relative to bcc Na, hcp Mg and rhombohedral Bi.", "Its two gaps alone don't show whether spin–orbit coupling has inverted the bands.", "Without spin–orbit coupling, the gap in r²SCAN+rVV10 of a compound of Pb, Bi or Po can be far wider than the real one, as it is in PbTe and Bi₂Te₃.", "With spin–orbit coupling a gap in r²SCAN+rVV10 is usually too narrow, unless the bands are inverted, so it needn't be nearer the real one than the gap without."], "structure": {"origin_choice": 2, "cell": {"a": 4.689, "c": 7.76}, "sites": [["Na", "2c", 0.25, 0.25, 0.3534], ["Mg", "2a", 0.75, 0.25, 0], ["Bi", "2c", 0.25, 0.25, 0.7674]], "relaxed_in": "r²SCAN+rVV10", "before_relaxation": {"source": "a calculated one, made by putting other elements into a structure from the Materials Project or the Crystallography Open Database and relaxing it with the learned potential PET-OMat", "space_group": "P4/nmm", "origin_choice": 2, "cell": {"a": 4.769, "c": 7.877}, "sites": [["Na", "2c", 0.25, 0.25, 0.3505], ["Mg", "2a", 0.75, 0.25, 0], ["Bi", "2c", 0.25, 0.25, 0.768]]}}, "values": {"formation_energy_eV_per_atom": -0.521, "energy_above_hull_meV_per_atom": 0, "cohesive_energy_eV_per_atom": 2.35, "band_gap_eV": 0.74, "gap_is_direct": false, "least_direct_gap_eV": 0.76, "density_g_per_cm3": 4.99, "volume_Å3_per_atom": 28.44, "magnetic_order": "none", "formation_energy_with_spin_orbit_eV_per_atom": -0.498, "band_gap_with_spin_orbit_eV": 0.21, "least_direct_gap_with_spin_orbit_eV": 0.21, "dimensions_of_bonding": 3, "is_polar": false, "nearest_neighbours_Å": {"Mg–Bi": 2.96, "Na–Bi": 3.21}, "neighbours": {"Na": "5 Bi (1 at 3.21 and 4 at 3.45 Å), 4 Mg at 3.61 Å and 4 Na at 4.02 Å", "Mg": "4 Bi at 2.96 Å, 4 Mg at 3.32 Å and 4 Na at 3.61 Å", "Bi": "4 Mg at 2.96 Å and 5 Na (1 at 3.21 and 4 at 3.45 Å)"}, "lowest_mixture_of_other_formulas": [{"formula": "NaMg4Bi3", "space_group": "R-3m", "share_of_atoms": 0.667, "formation_energy_eV_per_atom": -0.388, "structure_is_by_analogy": true}, {"formula": "Na3Bi", "space_group": "P6_3/mmc", "share_of_atoms": 0.333, "formation_energy_eV_per_atom": -0.495, "structure_is_from": "the Materials Project"}], "energy_above_that_mixture_meV_per_atom": -97}, "notes_on_the_results": {"notes": ["Another structure of this formula, one from our own calculations in space group Pnma, lies 8 meV per atom above the crystal.", "The relaxed crystal is itself among the listed phases, one built by analogy with a form of NaMgSb.", "No moments survive from a start with parallel spins.", "The band gap is indirect, from a point near k = (0.17, 0, 0) to Γ. At their nearest, the two edges' k-points lie 0.22 Å⁻¹ apart. The least direct gap lies at Γ. Here k is in the reciprocal axes of the conventional cell."]}, "run_times": {"relaxation_and_ground_state": ["r²SCAN+rVV10 single point, 3 runs (6 atoms): from 5 s (216 k-points) to 7 s (75 k-points, spin-polarised) on 4 vCPUs (Intel Xeon), summing to 18 s.", "r²SCAN+rVV10 relaxation (6 atoms, 100 k-points, 5 steps): 6 s on 4 vCPUs (Intel Xeon 6975P-C).", "r²SCAN+rVV10 single point with band energies, 2 runs (6 atoms, 128 k-points): 3 s (bands at 10 k-points) and 17 s (bands at 89 k-points) on 4 vCPUs (Intel Xeon).", "r²SCAN+rVV10+SOC single point with band energies (6 atoms, 64 k-points, bands at 11 k-points): 7 s on 4 vCPUs (Intel Xeon 6975P-C).", "r²SCAN+rVV10+SOC single point with band energies (6 atoms, 64 k-points, with a search for the band edges over many further k-points): 3 s on one H100 GPU.", "Together these used 3.4 vCPU-minutes and 3 s of an H100."]}}